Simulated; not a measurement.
{"formula": "Ba3Bi6MgSe13", "space_group": "P2_1/m", "property": "relaxed structure and formation energy", "method": {"name": "r²SCAN+rVV10", "program": "dft"}, "notes": ["A learned potential took the relaxation's first steps, and DFT finished it. No distortion of lower symmetry was looked for, except any that an order of spins or orbitals brings, so the crystal may be unstable against one.", "The values with spin–orbit coupling rest on a further run, with no atom moved. All the others leave it out. In our tests on four compounds of Pb, formation energies lay 0.12 eV per atom below measured enthalpies on average without the coupling, and 0.03 below with it.", "The hull is built from a list of measured and predicted phases of these elements, in the same method. Most of those were relaxed by a learned potential and then loosely by DFT, which in a few left the potential's cell as it was.", "Without spin–orbit coupling, which lowers free atoms of Tl, Pb, Bi and Po, the cohesive energy is too high.", "A label such as Ba1 counts that element's sites, in the structure's order.", "The formation energy is relative to bcc Ba, rhombohedral Bi, hcp Mg and trigonal Se.", "Our list of phases has no other structure of this formula, so none was compared.", "Its band edges weren't searched for again with spin–orbit coupling, so its gap with that may be too wide. Its two gaps alone don't show whether spin–orbit coupling has inverted the bands.", "Without spin–orbit coupling, the gap in r²SCAN+rVV10 of a compound of Pb, Bi or Po can be far wider than the real one, as it is in PbTe and Bi₂Te₃.", "With spin–orbit coupling a gap in r²SCAN+rVV10 is usually too narrow, unless the bands are inverted, so it needn't be nearer the real one than the gap without."], "values": {"formation_energy_eV_per_atom": -1.081, "energy_above_hull_meV_per_atom": 0, "cohesive_energy_eV_per_atom": 3.64, "band_gap_eV": 0.73, "gap_is_direct": true, "least_direct_gap_eV": 0.73, "density_g_per_cm3": 6.73, "volume_Å3_per_atom": 29.14, "magnetic_order": "none", "formation_energy_with_spin_orbit_eV_per_atom": -1.013, "band_gap_with_spin_orbit_eV": 0.39, "least_direct_gap_with_spin_orbit_eV": 0.39, "dimensions_of_bonding": 3, "is_polar": false, "nearest_neighbours_Å": {"Bi–Se": 2.7, "Mg–Se": 2.8, "Ba–Se": 3.28}, "neighbours": {"Ba1": "9 Se at 3.30 to 3.60 Å", "Ba2 and Ba3": "8 Se at 3.28 to 3.47 Å", "Bi1, Bi2 and Bi4": "6 Se at 2.73 to 3.31 Å", "Bi3": "6 Se (5 at 2.72 to 2.94 and 1 at 3.30 Å)", "Bi5": "6 Se at 2.79 to 3.07 Å [BiSe₆ octahedron, uneven bonds, angles 83 to 95°]", "Bi6": "6 Se at 2.70 to 3.45 Å", "Mg": "6 Se at 2.80 to 2.85 Å [MgSe₆ octahedron, angles 82 to 98°]", "Se1 and Se10": "5 Bi at 2.93 to 3.45 Å and 1 Ba at 3.37 to 3.46 Å", "Se2 and Se11": "1 Bi at 2.70 to 2.73 Å and 4 Ba at 3.28 to 3.34 Å", "Se3": "3 Bi (2 at 2.82 and 1 at 3.18 Å, the nearest two 98° apart) and 2 Ba at 3.36 and 3.60 Å", "Se4, Se9 and Se12": "3 Bi at 2.79 to 3.07 Å and 2 Ba at 3.34 to 3.48 Å", "Se5 and Se8": "1 Bi at 2.72 to 2.73 Å, 2 Mg at 2.80 to 2.83 Å and 2 Ba at 3.37 to 3.38 Å", "Se6": "1 Mg at 2.85 Å and 5 Bi (2 at 2.94, 2 at 3.10 and 1 at 3.30 Å)", "Se7": "1 Mg at 2.81 Å and 3 Bi (2 at 2.90 and 1 at 3.04 Å)", "Se13": "2 Bi at 2.82 Å (97° apart) and 3 Ba (2 at 3.50 and 1 at 3.55 Å)"}, "lowest_mixture_of_other_formulas": [{"formula": "BaBi2Se4", "space_group": "P-6", "share_of_atoms": 0.913, "formation_energy_eV_per_atom": -1.04, "structure_is_by_analogy": true}, {"formula": "MgSe", "space_group": "Fm-3m", "share_of_atoms": 0.087, "formation_energy_eV_per_atom": -1.473, "structure_is_from": "the Materials Project"}], "energy_above_that_mixture_meV_per_atom": -4}, "structure": {"cell": {"a": 17.207, "b": 4.238, "c": 18.383, "beta": 90.5}, "sites": [["Ba", "2e", 0.0178, 0.25, 0.3429], ["Ba", "2e", 0.2428, 0.25, 0.1759], ["Ba", "2e", 0.745, 0.25, 0.2666], ["Bi", "2e", 0.175, 0.25, 0.5239], ["Bi", "2e", 0.4017, 0.25, 0.9711], ["Bi", "2e", 0.4214, 0.25, 0.5793], ["Bi", "2e", 0.6678, 0.25, 0.6214], ["Bi", "2e", 0.8099, 0.25, 0.0438], ["Bi", "2e", 0.9897, 0.25, 0.8825], ["Mg", "2e", 0.4867, 0.25, 0.2512], ["Se", "2e", 0.1073, 0.25, 0.0354], ["Se", "2e", 0.1287, 0.25, 0.6653], ["Se", "2e", 0.2263, 0.25, 0.3581], ["Se", "2e", 0.2685, 0.25, 0.874], ["Se", "2e", 0.407, 0.25, 0.7266], ["Se", "2e", 0.4612, 0.25, 0.4041], ["Se", "2e", 0.5134, 0.25, 0.1005], ["Se", "2e", 0.619, 0.25, 0.7623], ["Se", "2e", 0.6849, 0.25, 0.9463], ["Se", "2e", 0.6943, 0.25, 0.4435], ["Se", "2e", 0.891, 0.25, 0.7677], ["Se", "2e", 0.921, 0.25, 0.1757], ["Se", "2e", 0.9255, 0.25, 0.5149]], "relaxed_in": "r²SCAN+rVV10", "before_relaxation": {"source": "a guess, made by putting other elements into another crystal's structure, and relaxing or resizing it with learned potentials", "space_group": "P2_1/m", "cell": {"a": 17.303, "b": 4.273, "c": 18.488, "beta": 90.44}, "sites": [["Ba", "2e", 0.0173, 0.25, 0.3436], ["Ba", "2e", 0.2424, 0.25, 0.1779], ["Ba", "2e", 0.7456, 0.25, 0.2654], ["Bi", "2e", 0.1759, 0.25, 0.5247], ["Bi", "2e", 0.401, 0.25, 0.9726], ["Bi", "2e", 0.421, 0.25, 0.5792], ["Bi", "2e", 0.6657, 0.25, 0.621], ["Bi", "2e", 0.8097, 0.25, 0.0425], ["Bi", "2e", 0.9893, 0.25, 0.8825], ["Mg", "2e", 0.4876, 0.25, 0.2509], ["Se", "2e", 0.1079, 0.25, 0.0354], ["Se", "2e", 0.1297, 0.25, 0.6654], ["Se", "2e", 0.2287, 0.25, 0.3585], ["Se", "2e", 0.2694, 0.25, 0.8753], ["Se", "2e", 0.4063, 0.25, 0.7259], ["Se", "2e", 0.4618, 0.25, 0.4041], ["Se", "2e", 0.5158, 0.25, 0.0997], ["Se", "2e", 0.6181, 0.25, 0.7618], ["Se", "2e", 0.6862, 0.25, 0.9449], ["Se", "2e", 0.694, 0.25, 0.4425], ["Se", "2e", 0.8918, 0.25, 0.7675], ["Se", "2e", 0.9218, 0.25, 0.175], ["Se", "2e", 0.924, 0.25, 0.5135]]}}, "notes_on_the_results": {"notes": ["Through its 9 Se, Ba1 shares faces with 4 Ba and 1 Bi, edges with 2 Ba and 4 Bi, and corners with 4 Ba and 5 Bi. Through its 8 Se, Ba2 shares faces with 3 Ba, edges with 7 Bi and 1 Mg, and corners with 2 Ba, 4 Bi and 2 Mg. Through its 8 Se, Ba3 shares faces with 3 Ba and 1 Bi, edges with 4 Bi and 1 Mg, and corners with 2 Ba, 7 Bi and 2 Mg. Through its 6 Se, each Bi shares a face with 0 to 1 Ba, edges with 1 to 4 Ba, 5 to 8 Bi and 0 to 2 Mg, and corners with 0 to 4 Ba, 0 to 4 Bi (Bi–Se–Bi 176°) and 0 to 3 Mg. Through its 6 Se, Mg shares edges with 2 Ba, 4 Bi and 2 Mg, and corners with 4 Ba and 4 Bi.", "The relaxed crystal is itself among the listed phases, one built by analogy with a form of Ba₃PbBi₆Se₁₃.", "No moments survive from a start with parallel spins.", "The band gap is direct, at the zone-boundary point k = (0.5, 0, −0.5). Here k is in the reciprocal axes of the conventional cell."], "on_the_method": {"known_error": "On compounds with a large volume per atom in our tests, it missed measured formation enthalpies by 0.06 eV per atom and volumes by 1.7% on average. Its competing phases and elements may have used any of our builds. Put on one zero, their energies agreed within 0.13 meV per atom in nine of ten, but about one magnetic run in fifty ended in another state."}}, "run_times": {"relaxation_and_ground_state": ["The learned potential PET-MAD, first guess at the structure, which DFT may not use (46 atoms): 15 s on 4 vCPUs (AMD EPYC).", "r²SCAN+rVV10 single point, 3 runs (46 atoms): from 15 s (8 k-points, spin-polarised) to 53 s (32 k-points) on 16 vCPUs, summing to 86 s.", "r²SCAN+rVV10 relaxation (46 atoms, 8 k-points, 7 steps): 49 s on 16 vCPUs (Intel Xeon).", "r²SCAN+rVV10 single point with band energies, 3 runs (46 atoms, 16 k-points): from 41 s (bands at 10 k-points) to 1.7 min (bands at 59 k-points) on 16 vCPUs (Intel Xeon), summing to 3.4 min.", "r²SCAN+rVV10+SOC single point with band energies (46 atoms, 8 k-points, bands at 12 k-points): 3.2 min on 16 vCPUs (Intel Xeon).", "Together these used 2.4 vCPU-hours."]}}